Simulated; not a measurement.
{"formula": "Cu", "space_group": "Fm-3m", "property": "relaxed structure and ground state", "method": {"name": "vdW-DF-cx", "program": "VASP 6.6.1", "in_general": "The crystal is relaxed with density functional theory in VASP, a plane-wave PAW code, using vdW-DF-cx, a nonlocal van der Waals functional, with spin. DFT starts from a learned potential's guess (PET-MAD or PET-OMat) where that lies near the starting structure, and from the starting structure too where the guess goes far. A few collinear magnetic orders are tried wherever a moment survives, and the relaxation keeps the starting symmetry unless such an order lowers it. All this is at 0 K, for perfectly ordered crystals, without zero-point energy, spin–orbit coupling or a Hubbard U. VASP gives the energies, forces and stresses, and our own optimiser moves the atoms and the cell, with the stress corrected for the finite cutoff."}, "structure": {"cell": {"a": 3.58}, "sites": [["Cu", "4a", 0, 0, 0]], "relaxed_in": "vdW-DF-cx", "starting_structure": "a measured one from the Crystallography Open Database", "before_relaxation": {"space_group": "Fm-3m", "cell": {"a": 3.613}, "sites": [["Cu", "4a", 0, 0, 0]]}}, "values": {"volume_Å3_per_atom": 11.47, "density_g_per_cm3": 9.2, "formation_energy_eV_per_atom": 0.0, "band_gap_eV": 0.0, "magnetic_order": "none"}, "measured": ["Measured at 293 K: a = 3.613 Å (Suh et al., Journal of Materials Science, 1988; COD 9013014). The relaxed volume is 2.7% smaller."], "notes_on_the_results": {"notes": ["Relaxed Cu: space group Fm-3m, 1 atom in the primitive cell, 11.47 Å³ per atom, 9.20 g/cm³", "Neighbours: Cu has 12 Cu at 2.53 Å [cuboctahedron].", "Formation energy: 0.000 eV per atom, from fcc Cu (space group Fm-3m).", "Magnetism: no moments. No lower state came from starting with parallel spins.", "Band gap (vdW-DF-cx): none, so it is a metal. The density of states at the Fermi level, averaged over about 0.1 eV, is 0.30 per eV per atom."]}, "run_times": {"this_calculation": ["VASP, vdW-DF-cx single point, 3 runs (1 atom, light settings): from 7 s (15×15×15 k-mesh) to 16 s (7×7×7 k-mesh, spin-polarised) on 16 vCPUs, summing to 35 s.", "The learned potential PET-OMat, finite-difference Hessian to precondition DFT's relaxation, 2 runs (1 atom): 9 to 10 s each on 4 vCPUs (AMD EPYC).", "VASP, vdW-DF-cx relaxation, 2 runs (1 atom, 3 steps): 22 s (16×16×16 k-mesh) and 33 s (21×21×21 k-mesh) on 16 vCPUs.", "VASP, vdW-DF-cx single point with band energies (1 atom, 16×16×16 k-mesh, bands at 298 k-points): 16 s on 16 vCPUs (Intel Xeon).", "Together these used 30 vCPU-minutes."]}}